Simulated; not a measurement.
{"series": "ZnO with n Mg on cation sites, in a cell of 48 formula units, as a film at +3% strain", "what_changes": "the number n", "about": "These values are gathered from the members' own records, and the series may have further members that aren't given here. A pair of members is compared in the methods that have both. The methods disagree on it if two put it in opposite orders, each by more than any stated margin, and it's otherwise too close to tell if one is within that margin. Signs are counted likewise. A percentage is null where the mean size is within the margin. Agreement between methods doesn't show that they're right.", "quantities": [{"quantity": "the wurtzite phase's gap, in eV", "methods_and_checks": ["DFT, from structures that the learned potential PET-MAD proposed. Each semilocal functional has its own relaxations, and any other method is a single point on those of r²SCAN+rVV10. A film is a bulk cell, strained from its own composition's stress-free wurtzite phase. The gap counts a defect's level. The nearest checks against measurements follow. The HSE06 gap, against AlScN, AlBN, AlYN and ZnMgO films: 12% off on 13 values (mark 10%); the changes are 39% off; 7 of 8 go the right way. This missed our marks."], "members": [{"member": "n = 0 (Zn48O48)", "r²SCAN+rVV10": 1.23, "r²SCAN": 1.28, "PBEsol": 0.74, "LDA": 0.83, "HSE06": 2.57, "G₀W₀@r²SCAN": 3.07}, {"member": "n = 8 (Zn40Mg8O48)", "r²SCAN+rVV10": 1.64, "r²SCAN": 1.68, "PBEsol": 1.12, "LDA": 1.23, "HSE06": 2.96}, {"member": "n = 16 (Zn32Mg16O48)", "r²SCAN+rVV10": 2.05, "r²SCAN": 2.07, "PBEsol": 1.48, "LDA": 1.61, "HSE06": 3.28}, {"member": "n = 24 (Zn24Mg24O48)", "r²SCAN+rVV10": 2.42, "r²SCAN": 2.43, "PBEsol": 1.81, "LDA": 1.96, "HSE06": 3.62}, {"member": "n = 32 (Mg32Zn16O48)", "note": "No value, as the wurtzite phase flattened into the non-polar layered structure."}], "agreement": {"margin": 0.03, "all methods": {"on_each_member's_sign": {"agree": 4, "disagree": 0}, "on_each_pair's_order": {"agree": 6, "disagree": 0}}, "r²SCAN against r²SCAN+rVV10": {"on_each_member's_sign": {"agree": 4, "disagree": 0}, "on_each_pair's_order": {"agree": 6, "disagree": 0}, "mean_difference": 0.03, "mean_absolute_difference_as_percent_of_the_mean_size": 1.6, "mean_absolute_difference_in_changes_between_members_as_percent_of_their_mean_size": 3.5}, "PBEsol against r²SCAN+rVV10": {"on_each_member's_sign": {"agree": 4, "disagree": 0}, "on_each_pair's_order": {"agree": 6, "disagree": 0}, "mean_difference": -0.547, "mean_absolute_difference_as_percent_of_the_mean_size": 29.8, "mean_absolute_difference_in_changes_between_members_as_percent_of_their_mean_size": 10.3}, "LDA against r²SCAN+rVV10": {"on_each_member's_sign": {"agree": 4, "disagree": 0}, "on_each_pair's_order": {"agree": 6, "disagree": 0}, "mean_difference": -0.427, "mean_absolute_difference_as_percent_of_the_mean_size": 23.3, "mean_absolute_difference_in_changes_between_members_as_percent_of_their_mean_size": 5.3}, "HSE06 against r²SCAN+rVV10": {"on_each_member's_sign": {"agree": 4, "disagree": 0}, "on_each_pair's_order": {"agree": 6, "disagree": 0}, "mean_difference": 1.27, "mean_absolute_difference_as_percent_of_the_mean_size": 69.3, "mean_absolute_difference_in_changes_between_members_as_percent_of_their_mean_size": 12.8}}}, {"quantity": "the barrier to uniform reversal by the layered hexagonal structure, in meV per formula unit", "methods_and_checks": ["DFT, from structures that the learned potential PET-MAD proposed. Each semilocal functional has its own relaxations, and any other method is a single point on those of r²SCAN+rVV10. A film is a bulk cell, strained from its own composition's stress-free wurtzite phase. A barrier is its top over the starting state, so it leaves out the larger climb from any lower structure on the way. Barriers have no measured values. The nearest checks against measurements follow, for r²SCAN+rVV10. The steepest slope of a uniform reversal's energy against its polarisation, in stress-free cells, against alloy films' coercive fields: 4.0 times as large on 9 values (mark 50%). This missed our marks. In clamped AlScN it's 6 times. Films switch by nuclei and moving walls. That slope's relative changes, against those of coercive fields: the changes are 39% off; 12 of 14 go the right way. This met our marks."], "members": [{"member": "n = 0 (Zn48O48)", "r²SCAN+rVV10": 108.8, "r²SCAN": 114.9, "PBEsol": 117.4, "LDA": 123.9, "HSE06": 149.5, "RPA@r²SCAN": 128.4}, {"member": "n = 8 (Zn40Mg8O48)", "r²SCAN+rVV10": 82.6, "r²SCAN": 89.5, "PBEsol": 91.4, "LDA": 94.7, "HSE06": 121.7}, {"member": "n = 16 (Zn32Mg16O48)", "r²SCAN+rVV10": 54.7, "r²SCAN": 62.7, "PBEsol": 64.0, "LDA": 63.2, "HSE06": 91.6}, {"member": "n = 24 (Zn24Mg24O48)", "r²SCAN+rVV10": 23.6, "r²SCAN": 32.7, "PBEsol": 33.6, "LDA": 28.5, "HSE06": 56.5}, {"member": "n = 32 (Mg32Zn16O48)", "note": "No value, as the wurtzite phase flattened into the non-polar layered structure."}], "agreement": {"margin": 2.0, "all methods": {"on_each_member's_sign": {"agree": 4, "disagree": 0}, "on_each_pair's_order": {"agree": 6, "disagree": 0}}, "r²SCAN against r²SCAN+rVV10": {"on_each_member's_sign": {"agree": 4, "disagree": 0}, "on_each_pair's_order": {"agree": 6, "disagree": 0}, "mean_difference": 7.53, "mean_absolute_difference_as_percent_of_the_mean_size": 11.2, "mean_absolute_difference_in_changes_between_members_as_percent_of_their_mean_size": 3.6}, "PBEsol against r²SCAN+rVV10": {"on_each_member's_sign": {"agree": 4, "disagree": 0}, "on_each_pair's_order": {"agree": 6, "disagree": 0}, "mean_difference": 9.18, "mean_absolute_difference_as_percent_of_the_mean_size": 13.6, "mean_absolute_difference_in_changes_between_members_as_percent_of_their_mean_size": 1.7}, "LDA against r²SCAN+rVV10": {"on_each_member's_sign": {"agree": 4, "disagree": 0}, "on_each_pair's_order": {"agree": 6, "disagree": 0}, "mean_difference": 10.2, "mean_absolute_difference_as_percent_of_the_mean_size": 15.1, "mean_absolute_difference_in_changes_between_members_as_percent_of_their_mean_size": 12.1}, "HSE06 against r²SCAN+rVV10": {"on_each_member's_sign": {"agree": 4, "disagree": 0}, "on_each_pair's_order": {"agree": 6, "disagree": 0}, "mean_difference": 37.4, "mean_absolute_difference_as_percent_of_the_mean_size": 55.5, "mean_absolute_difference_in_changes_between_members_as_percent_of_their_mean_size": 9.0}}}, {"quantity": "the barrier on the lowest free path found, in meV per formula unit", "methods_and_checks": ["DFT, from structures that the learned potential PET-MAD proposed. Each semilocal functional has its own relaxations, and any other method is a single point on those of r²SCAN+rVV10. A film is a bulk cell, strained from its own composition's stress-free wurtzite phase. A barrier is its top over the starting state, so it leaves out the larger climb from any lower structure on the way. On a free path the rows of atoms needn't reverse in step, so its barrier depends on the cell's size. The main method is r²SCAN+rVV10. The other methods have only the saddle that is highest in the main one. Barriers have no measured values. The nearest checks against measurements follow, for r²SCAN+rVV10. The steepest slope of a uniform reversal's energy against its polarisation, in stress-free cells, against alloy films' coercive fields: 4.0 times as large on 9 values (mark 50%). This missed our marks. In clamped AlScN it's 6 times. Films switch by nuclei and moving walls. That slope's relative changes, against those of coercive fields: the changes are 39% off; 12 of 14 go the right way. This met our marks."], "members": [{"member": "n = 0 (Zn48O48)", "r²SCAN+rVV10": 51.7, "r²SCAN": 48.4, "PBEsol": 47.1, "LDA": 52.6, "HSE06": 49.0}, {"member": "n = 8 (Zn40Mg8O48)", "r²SCAN+rVV10": 48.4, "r²SCAN": 46.1, "PBEsol": 44.8, "LDA": 49.3, "HSE06": 48.3}, {"member": "n = 16 (Zn32Mg16O48)", "r²SCAN+rVV10": 44.6, "r²SCAN": 44.0, "PBEsol": 42.4, "LDA": 45.7, "HSE06": 51.0}, {"member": "n = 24 (Zn24Mg24O48)", "note": "Its rows are in step at its top.", "r²SCAN+rVV10": 23.5, "r²SCAN": 32.5, "PBEsol": 33.3, "LDA": 28.2, "HSE06": 56.2}, {"member": "n = 32 (Mg32Zn16O48)", "note": "No value, as the wurtzite phase flattened into the non-polar layered structure."}], "agreement": {"margin": 2.0, "all methods": {"on_each_member's_sign": {"agree": 4, "disagree": 0}, "on_each_pair's_order": {"agree": 0, "disagree": 4, "too_close_to_tell": 2}}, "r²SCAN against r²SCAN+rVV10": {"on_each_member's_sign": {"agree": 4, "disagree": 0}, "on_each_pair's_order": {"agree": 6, "disagree": 0}, "mean_difference": 0.7, "mean_absolute_difference_as_percent_of_the_mean_size": 9.0, "mean_absolute_difference_in_changes_between_members_as_percent_of_their_mean_size": 43.7}, "PBEsol against r²SCAN+rVV10": {"on_each_member's_sign": {"agree": 4, "disagree": 0}, "on_each_pair's_order": {"agree": 6, "disagree": 0}, "mean_difference": -0.15, "mean_absolute_difference_as_percent_of_the_mean_size": 12.0, "mean_absolute_difference_in_changes_between_members_as_percent_of_their_mean_size": 50.5}, "LDA against r²SCAN+rVV10": {"on_each_member's_sign": {"agree": 4, "disagree": 0}, "on_each_pair's_order": {"agree": 6, "disagree": 0}, "mean_difference": 1.9, "mean_absolute_difference_as_percent_of_the_mean_size": 4.5, "mean_absolute_difference_in_changes_between_members_as_percent_of_their_mean_size": 13.1}, "HSE06 against r²SCAN+rVV10": {"on_each_member's_sign": {"agree": 4, "disagree": 0}, "on_each_pair's_order": {"agree": 0, "disagree": 4, "too_close_to_tell": 2}, "mean_difference": 9.07, "mean_absolute_difference_as_percent_of_the_mean_size": 24.9, "mean_absolute_difference_in_changes_between_members_as_percent_of_their_mean_size": 127.5}}}, {"quantity": "the polarisation that reverses by the layered hexagonal structure, in μC/cm²", "methods_and_checks": ["DFT, from structures that the learned potential PET-MAD proposed. Each semilocal functional has its own relaxations, and any other method is a single point on those of r²SCAN+rVV10. A film is a bulk cell, strained from its own composition's stress-free wurtzite phase. The nearest checks against measurements follow, for r²SCAN+rVV10. The polarisation, against the remanent one of AlScN, AlBN, AlYN, AlGdN, GaScN and ZnMgO films: 7% off on 15 values (mark 10%); the changes are 37% off; 6 of 6 go the right way. This met our marks."], "members": [{"member": "n = 0 (Zn48O48)", "r²SCAN+rVV10": 72.1, "r²SCAN": 71.7, "PBEsol": 73.2, "LDA": 75.0}, {"member": "n = 8 (Zn40Mg8O48)", "r²SCAN+rVV10": 69.9, "r²SCAN": 70.4, "PBEsol": 71.1, "LDA": 72.6}, {"member": "n = 16 (Zn32Mg16O48)", "r²SCAN+rVV10": 67.1, "r²SCAN": 67.9, "PBEsol": 68.2, "LDA": 69.4}, {"member": "n = 24 (Zn24Mg24O48)", "r²SCAN+rVV10": 62.7, "r²SCAN": 64.6, "PBEsol": 64.3, "LDA": 64.6}, {"member": "n = 32 (Mg32Zn16O48)", "note": "No value, as the wurtzite phase flattened into the non-polar layered structure."}], "agreement": {"margin": 0.3, "all methods": {"on_each_member's_sign": {"agree": 4, "disagree": 0}, "on_each_pair's_order": {"agree": 6, "disagree": 0}}, "r²SCAN against r²SCAN+rVV10": {"on_each_member's_sign": {"agree": 4, "disagree": 0}, "on_each_pair's_order": {"agree": 6, "disagree": 0}, "mean_difference": 0.7, "mean_absolute_difference_as_percent_of_the_mean_size": 1.3, "mean_absolute_difference_in_changes_between_members_as_percent_of_their_mean_size": 23.2}, "PBEsol against r²SCAN+rVV10": {"on_each_member's_sign": {"agree": 4, "disagree": 0}, "on_each_pair's_order": {"agree": 6, "disagree": 0}, "mean_difference": 1.25, "mean_absolute_difference_as_percent_of_the_mean_size": 1.8, "mean_absolute_difference_in_changes_between_members_as_percent_of_their_mean_size": 5.2}, "LDA against r²SCAN+rVV10": {"on_each_member's_sign": {"agree": 4, "disagree": 0}, "on_each_pair's_order": {"agree": 6, "disagree": 0}, "mean_difference": 2.45, "mean_absolute_difference_as_percent_of_the_mean_size": 3.6, "mean_absolute_difference_in_changes_between_members_as_percent_of_their_mean_size": 11.0}}}]}